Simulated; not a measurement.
{"formula": "BaUPO2", "space_group": "Cmcm", "property": "refractive index and optical absorption", "method": {"name": "r²SCAN by independent particles, moved to HSE06's gap, without excitons, local fields, phonons or spin–orbit coupling", "program": "dft", "known_error": "We have no test on magnets, and in our tests on 54 other crystals with direct gaps over 1.2 eV, it missed the refractive index measured below the gap by 3% on average."}, "notes": ["Spin–orbit coupling, which is left out, splits a partly filled f shell, and may change the gap and this spectrum markedly.", "The onsets share the error of HSE06's gap. We have no test on such magnets, and in our tests on four magnetic dioxides of actinides HSE06 missed the measured gap by 0.3 eV on average.", "The remaining notes are on the crystal's structure and ground state.", "A partly filled 5f shell has several states in r²SCAN, and a calculation can end in one that is up to 0.1 eV per atom above the lowest, with another gap and another ranking of the magnetic orders.", "The ground state's moments on uranium are the spins alone, without the orbital moments that spin–orbit coupling brings. The real moments on uranium, and their order, may be quite different, or they may vanish.", "r²SCAN puts the filled 5f levels of uranium too high and the empty ones too low, so the real gap may be much wider than r²SCAN's, as it was by 1.5 to 2 eV in our tests of three dioxides.", "The ground state's two gaps alone don't show whether spin–orbit coupling has inverted the bands.", "With spin–orbit coupling a gap in r²SCAN is usually too narrow, unless the bands are inverted, so it needn't be nearer the real one than the gap without.", "r²SCAN can choose the wrong magnetic order, or give one to a crystal that really has none."], "caution": "Some of these results are doubtful; see the notes after them.", "values": {"refractive_index_at_long_wavelengths": 2.53, "electronic_permittivity": 6.41, "refractive_index_at_589_nm": 3.08, "refractive_index_at_589_nm_by_polarisation": {"along a": 3.38, "along b": 2.54, "along c": 3.26}, "birefringence_at_long_wavelengths": 0.287, "birefringence_at_589_nm": 0.839, "abbe_number": null, "onset_of_direct_absorption_at_1_per_μm_eV": 2.09, "onset_above_band_gap_eV": 0.78, "onset_of_direct_absorption_at_10_per_μm_eV": 2.25, "direct_absorption_at_589_nm_per_μm": 1.3, "efficiency_of_an_ideal_solar_cell_0.5_μm_thick_by_direct_absorption_percent": 16.5}, "structure": {"cell": {"a": 4.095, "b": 12.618, "c": 8.055}, "sites": [["Ba", "4c", 0, 0.2695, 0.25], ["U", "4a", 0, 0, 0], ["P", "4c", 0, 0.5387, 0.25], ["O", "8f", 0, 0.1487, 0.5517]], "relaxed_in": "r²SCAN", "starting_structure": "a guess, made by putting other elements into another crystal's structure, and relaxing or resizing it with learned potentials"}, "ground_state": {"method": "r²SCAN", "program": "dft", "energy_above_hull_meV_per_atom": 0, "magnetic_order": "antiferromagnetic"}, "notes_on_the_results": {"notes": ["Every transition is moved up by 0.92 eV, which makes the least direct gap 1.33 eV, as in HSE06. That is also its band gap, to within 0.02 eV.", "The transition across r²SCAN's least direct gap is forbidden or nearly so: its Kane energy 2|p|²/m is under 0.01 eV. No transition at that point up to 3.0 eV higher has a mean Kane energy of 1 eV.", "Direct absorption that is under 1 per μm, but can still matter in a thick piece, begins at the least direct gap of 1.33 eV.", "Some polarisation reaches 1 per μm at 1.72 eV, but from 1.82 to 2.07 eV none does, and only at 2.17 eV do they all. By axis, it is first reached at 2.15 eV along a, 1.72 eV along b and 2.07 eV along c. In between, the strongest absorption falls back to 0.24 per μm, at 2.04 eV.", "Up to 8 eV, the mean ε₂, smoothed by 0.1 eV, has 5 peaks, of which the lowest in energy and the most prominent are 3.9 at 2.5 eV, 5.5 at 3.3 eV, 5.4 at 5.3 eV and 6.5 at 7.2 eV.", "Light of 589 nm lies above the direct gap, so the index there is the real part of a complex one, which we haven't tested and which can change fast with the wavelength. The mean index doesn't rise from 656 nm to 486, where it is 2.82 and 2.78, so it has no Abbe number.", "Sunlight (AM1.5G) offers 35.5 mA/cm² above the band gap of 1.32 eV, of which a film 500 nm thick on a mirror, with no reflection at its front, absorbs 17.8. With only the radiative loss of a perfect absorber with that gap, a film's efficiency would be 16.5%. That is as uncertain as the absorption near the edge.", "The shift exceeds the gap that it corrects, so the strength of the absorption near the edge is uncertain. Where that absorption is strong, the index is uncertain too, even at long wavelengths. In a magnet one shift for all transitions is crude, and those within an ion's own shell, which colour many such crystals, are missing. With uranium, spin–orbit coupling could lower the edge by anything from almost nothing to about 1.2 eV, and no value from this spectrum is corrected for that. If p, d or f levels of uranium form a band edge, spin–orbit coupling mixes them, which can brighten a weak or forbidden transition, though not one that parity forbids, and can shrink the spread between polarisations. r²SCAN misplaces the f levels of uranium, so the transitions from or to them are unreliable.", "A weaker band lies below the main absorption, and the onset at 1 per μm may be either's.", "The remaining notes are on the crystal's structure and ground state.", "Against the structure on which the magnetic orders were first compared, the lowest one's relaxation strains the crystal by up to 1.5% and shifts atoms by up to 0.05 Å."]}, "run_times": {"this_property": ["HSE06 single point with band energies, 2 runs (20 atoms, 20 k-points, bands at 8 k-points, spin-polarised): 11 to 32 min each on 16 vCPUs.", "PBEsol+U single point, 2 runs (20 atoms, 6 k-points, spin-polarised): 25 to 47 s each on 4 vCPUs (Intel Xeon).", "PBEsol+U search for the lowest filling of the orbitals (20 atoms, 6 k-points, spin-polarised, light settings): 49 s on 4 vCPUs (Intel Xeon).", "r²SCAN single point with independent-particle optics (20 atoms, 240 k-points, 148 empty bands, k·p interpolation between the k-points, spin-polarised): 52 min on 32 vCPUs (Intel Xeon).", "r²SCAN single point with independent-particle optics (20 atoms, 240 k-points, 1 k-point for the optics, 93 empty bands, spin-polarised): 19 min on 16 vCPUs (Intel Xeon).", "Together these used 44 vCPU-hours."]}}